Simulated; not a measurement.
{"formula": "KNiCl3", "space_group": "P6_3cm", "property": "relaxed structure and formation energy", "method": {"name": "r²SCAN+U (U = 2.4 eV on Ni)", "program": "dft", "known_error": "On oxides and halides with a U in our tests, it missed measured formation enthalpies by 0.03 eV per atom and volumes by 1% on average. Its competing phases and elements may have used one too. Put on one zero, their energies agreed within 0.13 meV per atom in nine of ten, but about one magnetic run in fifty ended in another state."}, "notes": ["A learned potential took the relaxation's first steps, and DFT finished it. No distortion of lower symmetry was looked for, except any that an order of spins or orbitals brings, so the crystal may be unstable against one.", "The hull is built from a list of measured and predicted phases of these elements, in the same method. Most of those were relaxed by a learned potential and then loosely by DFT, which in a few left the potential's cell as it was.", "The energies of the metals with a U, and of O₂, F₂ and Cl₂, each have a shift that is fitted to measured formation enthalpies.", "A label such as Ni1 counts that element's sites, in the structure's order.", "The formation energy is relative to bcc K, Ni's fitted energy and Cl₂'s fitted energy.", "In our tests on five chlorides and bromides, the gap in r²SCAN with a U was up to 1.5 eV too narrow.", "r²SCAN+U can choose the wrong magnetic order, or give one to a crystal that really has none."], "caution": "Some of these results are doubtful; see the notes after them.", "values": {"formation_energy_eV_per_atom": -1.53, "energy_above_hull_meV_per_atom": 0, "band_gap_eV": 3.41, "gap_is_direct": false, "least_direct_gap_eV": 3.43, "density_g_per_cm3": 2.81, "volume_Å3_per_atom": 24.12, "magnetic_order": "antiferromagnetic", "kind_of_order_is_decided_in_this_method": true, "net_moment_μB_per_formula_unit": 0.0, "dimensions_of_bonding": 3, "is_polar": true, "nearest_neighbours_Å": {"Ni–Cl": 2.4, "K–Cl": 3.19}, "neighbours": {"K": "9 Cl at 3.19 to 3.48 Å [2 more Cl at 3.96 Å]", "Ni1": "6 Cl (3 at 2.40 and 3 at 2.43 Å) [NiCl₆ octahedron, angles 85 to 94°]", "Ni2": "6 Cl (3 at 2.41 and 3 at 2.42 Å) [NiCl₆ octahedron, angles 85 to 95°]", "Cl1": "2 Ni at 2.40 and 2.43 Å (77° apart) and 3 K (1 at 3.19 and 2 at 3.48 Å)", "Cl2": "2 Ni at 2.41 and 2.42 Å (77° apart) and 3 K (1 at 3.29, 1 at 3.42 and 1 at 3.43 Å)"}, "shortest_distances_of_other_pairs_Å": {"Ni–Ni": 2.99}, "lowest_mixture_of_other_formulas": [{"formula": "NiCl2", "space_group": "R-3m", "share_of_atoms": 0.6, "formation_energy_eV_per_atom": -1.044, "structure_is_from": "the Materials Project"}, {"formula": "KCl", "space_group": "Fm-3m", "share_of_atoms": 0.4, "formation_energy_eV_per_atom": -2.226, "structure_is_from": "the Materials Project"}], "energy_above_that_mixture_meV_per_atom": -13}, "measured": ["Measured at an unlisted temperature: a = 11.795 Å and c = 5.926 Å (Visser et al., Acta Crystallographica B 36, 28, 1980; COD 2106118). The relaxed volume is 1.4% larger. In the measured cell, the relaxed fractional coordinates put every atom within 0.17 Å of its measured place.", "The measured magnetic order is antiferromagnetic, in a hexagonal phase that differs little from this one, by magnetisation and electron spin resonance (quoted by Collins and Petrenko, arXiv:cond-mat/9706153, 1997).", "A real order can be non-collinear, or repeat over a longer distance than any of the few arrangements that are calculated.", "Measured: volume 23.80 Å³/atom (diffraction)."], "structure": {"cell": {"a": 11.813, "c": 5.988}, "sites": [["K", "6c", 0.3355, 0, 0], ["Ni", "2a", 0, 0, 0.1587], ["Ni", "4b", "1/3", "2/3", 0.3157], ["Cl", "6c", 0.1604, 0, 0.4058], ["Cl", "12d", 0.1737, 0.5056, 0.5677]], "relaxed_in": "r²SCAN+U (U = 2.4 eV on Ni)", "before_relaxation": {"source": "a measured one from the Crystallography Open Database", "space_group": "P6_3cm", "cell": {"a": 11.795, "c": 5.926}, "sites": [["K", "6c", 0.3353, 0, 0], ["Ni", "2a", 0, 0, 0.1706], ["Ni", "4b", "1/3", "2/3", 0.2936], ["Cl", "6c", 0.1598, 0, 0.431], ["Cl", "12d", 0.1732, 0.5056, 0.5558]]}}, "notes_on_the_results": {"notes": ["Through its 6 Cl, each Ni shares faces with 2 Ni. That count leaves out K.", "Another structure of this formula, one built by analogy with a form of RbNiCl₃, in space group P6_3/mmc, lies 4 meV per atom above the crystal, which counts as a tie, and has nearly the same volume.", "The relaxed crystal is itself among the listed phases, one from the Materials Project, and the Materials Project or the COD lists a sample in its space group.", "In rougher runs, whose k-points may differ, another magnetic order lies only 2.3 meV per Ni above the one that is given, and has a gap in r²SCAN+U that is about 0.3 eV narrower.", "Occupations of the d shells' natural orbitals, out of 1 for each spin, with U = 2.4 eV on Ni: Ni1, majority 1.00 × 5 and minority 1.00 × 3, 0.17 × 2; Ni2, majority 1.00 × 5 and minority 1.00 × 3, 0.18 × 2.", "The band gap is indirect, from Γ to L. The least direct gap lies at M."]}, "run_times": {"relaxation_and_ground_state": ["r²SCAN+U single point, 10 runs (30 atoms, 16 k-points): from 34 s (light settings) to 58 s (spin-polarised, light settings) on 4 vCPUs (AMD EPYC), summing to 8.0 min.", "r²SCAN+U single point, 15 runs (spin-polarised): from 15 s (30 atoms, 16 k-points, light settings) to 70 s (30 atoms, 112 k-points) on 16 vCPUs (AMD EPYC), summing to 7.9 min.", "r²SCAN+U relaxation (30 atoms, 16 k-points, spin-polarised, 5 steps): 41 s on 16 vCPUs (AMD EPYC).", "r²SCAN+U single point with band energies, 2 runs (30 atoms, 112 k-points, spin-polarised): 1.9 min (bands at 33 k-points) and 1.9 min (bands at 25 k-points) on 16 vCPUs (AMD EPYC).", "Together these used 3.8 vCPU-hours."]}}